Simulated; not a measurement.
{"formula": "CaS", "space_group": "Fm-3m", "property": "point defect", "of": {"defect": "Mg on Ca's site"}, "method": {"name": "HSE06 supercell at one k-point, with the atoms held where r²SCAN left them after a search in PBEsol, and corrected for its size", "program": "VASP 6.6.1, with our DFT code for the band gap and the permittivities, and pydefect 0.10.1 for the correction", "known_error": "This sort of defect wasn't checked systematically, but donors' levels deeper than 0.1 eV were 0.3 eV from measured ones on average, and anion vacancies' 0.5 eV."}, "notes": ["An electron that might trap itself beside it wasn't sought. Only the nearest neighbours are listed, so longer bonds may be left out.", "The remaining notes are on the crystal's structure and ground state.", "The gap in r²SCAN is typically 20 to 30% too narrow, by our tests."], "caution": "Some of these results are doubtful; see the notes after them.", "values": {"host_band_gap_eV": 3.42, "stable_charges": [0], "transition_levels": []}, "structure": {"cell": {"a": 5.696}, "sites": [["Ca", "4a", 0, 0, 0], ["S", "4b", 0.5, 0.5, 0.5]], "relaxed_in": "r²SCAN", "starting_structure": "a measured one from the Crystallography Open Database"}, "ground_state": {"method": "r²SCAN", "program": "our DFT code", "energy_above_hull_meV_per_atom": 0, "magnetic_order": "none"}, "notes_on_the_results": {"notes": ["Charges from +2 to −2 were calculated, in a supercell of 54 atoms whose images lie 12.1 Å apart. There, at one mean-value k-point, away from Γ, VASP relaxed 16 defect structures with PBEsol, and then, with r²SCAN, the best at each charge that the defect held. A relaxation stops, often at its first step in the second functional, once it is predicted to gain under 4 meV more in the first or 8 meV in the second, and that gain is counted. One that runs out of steps may have up to 50 meV left. The size correction (after Kumagai and Oba) uses a static permittivity of 10.8.", "VASP then ran HSE06 on two of the defect's structures and on the perfect cell, with the atoms held. Those are the states that were stable in r²SCAN or might become so, and the hybrid hasn't tested any other charge. The valence-band top is the perfect cell's highest level, moved by r²SCAN's step from its k-point to the true top, and the gap of 3.4 eV is HSE06's by our DFT code.", "The defect is neutral at every Fermi level, with no level found in the gap. No positive state was found to be stable in the gap (though the crossing (+2/0) lies only 0.11 eV inside the valence band). No negative state was found to be stable in the gap.", "Counting from the valence-band top, the study from r²SCAN's energies, in the same gap, has no level in the gap.", "At a charge of 0, it has 6 S at 2.75 to 2.77 Å, where Ca had 6 S at 2.85 Å.", "HSE06 often makes so wide a gap too narrow, by a few tenths of an eV or, in the widest, by over 2 eV, so levels may lie further from one edge or both than is given, and one just inside the true gap may be missed."]}, "run_times": {"this_property": ["Our DFT code, r²SCAN single point (2 atoms, 6×6×6 k-mesh): 4 s on 4 vCPUs (AMD EPYC).", "Our DFT code, HSE06 single point (2 atoms, 6×6×6 k-mesh): 4 s on 16 vCPUs (AMD EPYC).", "Our DFT code, r²SCAN single point with band energies (2 atoms, 7×7×7 k-mesh, bands at 4 k-points): 4 s on 4 vCPUs (AMD EPYC).", "Our DFT code, r²SCAN DFPT Γ-point phonons, permittivity and Born charges with their ground state (2 atoms, 6×6×6 k-mesh, further k-points of its own for the field's response): 8 s on 4 vCPUs (AMD EPYC).", "pydefect, finite-size charge corrections, 18 runs: 1 to 3 s each on 4 vCPUs, summing to 38 s.", "Its runs, timed or not, include those on the perfect crystal, and the semilocal search for the defect's structures."]}}